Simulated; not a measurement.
{"formula": "Lu6Ge4O17", "space_group": "P2/c", "property": "point defect", "of": {"defect": "Zr on Lu's site", "site": ["Lu", "4g", 0.3304, 0.4053, 0.6946]}, "method": {"name": "r²SCAN supercell at one k-point, searched from several starting structures in PBEsol, corrected for its size, and set against HSE06's band edges", "program": "VASP 6.6.1, with our DFT code for the band edges and the permittivity, and pydefect 0.10.1 for the correction", "known_error": "Twenty donors' levels were 0.15 eV from measured ones on average, but the seven deeper than 0.1 eV were 0.4 off and the worst 1.4; formation energies were 0.5 eV off for Schottky and Frenkel pairs, nearly all in halides, and a like calculation of neutral oxygen vacancies was 0.8 eV off."}, "notes": ["The remaining notes are on the crystal's structure and ground state.", "The gap in r²SCAN is typically 20 to 30% too narrow, by our tests."], "caution": "Some of these results are doubtful; see the notes after them.", "structure": {"cell": {"a": 10.89, "b": 6.868, "c": 10.528, "beta": 111.58}, "sites": [["Lu", "4g", 0.073, 0.1617, 0.4266], ["Lu", "4g", 0.3304, 0.4053, 0.6946], ["Lu", "4g", 0.4515, 0.2533, 0.0256], ["Ge", "4g", 0.117, 0.3613, 0.8967], ["Ge", "4g", 0.2764, 0.0761, 0.229], ["O", "2e", 0, 0.5296, 0.25], ["O", "4g", 0.0549, 0.1558, 0.9488], ["O", "4g", 0.1286, 0.1426, 0.2482], ["O", "4g", 0.1461, 0.4477, 0.5128], ["O", "4g", 0.2573, 0.1122, 0.6119], ["O", "4g", 0.2597, 0.3239, 0.8623], ["O", "4g", 0.344, 0.2764, 0.1722], ["O", "4g", 0.4005, 0.0222, 0.3872], ["O", "4g", 0.4855, 0.4229, 0.6126]], "relaxed_in": "r²SCAN", "starting_structure": "a measured one from the Crystallography Open Database"}, "values": {"host_band_gap_eV": 5.38, "stable_charges": [1, -1], "transition_levels": [{"charges": "+1/-1", "above_valence_band_eV": 4.21, "below_conduction_band_eV": 1.16}], "formation_energy_with_fermi_level_at_valence_band_top_eV": {"+1": -2.8, "-1": 5.62}, "formation_energy_with_fermi_level_in_mid_gap_eV": -0.11, "growth_for_these_energies": {"favours_the_defect": "most", "chemical_potentials_from_elements_at_0_K_eV": {"Zr": -5.4, "Lu": -5.19}, "in_equilibrium_with": ["the phases into which the crystal would decompose, in its place", "elemental Ge", "solid Lu₂O₃ from the Materials Project", "solid Lu₂Ge₂O₇ (structure by analogy)", "solid Lu₄Zr₃O₁₂ from the Materials Project"]}}, "ground_state": {"method": "r²SCAN", "program": "our DFT code", "energy_above_hull_meV_per_atom": 14, "magnetic_order": "none"}, "notes_on_the_results": {"notes": ["Charges from +1 to −1 were calculated, in a supercell of 108 atoms whose images lie 12.0 Å apart. There, at one mean-value k-point, away from Γ, VASP relaxed 13 defect structures with PBEsol, and then, with r²SCAN, the best at each charge that the defect held. A relaxation stops, often at its first step in the second functional, once it is predicted to gain under 4 meV more in the first or 8 meV in the second, and that gain is counted. One that runs out of steps may have up to 50 meV left. The size correction (after Kumagai and Oba) uses a static permittivity of 9.1 to 12.0 by axis. Of three sites it is on the one that is lowest at a charge of +1, by 0.13 and 0.30 eV in PBEsol. Its other charges were started only there, and on another site its levels may differ.", "Aligned by the mean electrostatic potential, HSE06's valence-band top lies 0.88 eV below r²SCAN's, and its conduction-band bottom 0.36 eV above r²SCAN's, whose gap is 4.14 eV with the supercell's settings. Unless it is said below, a deep level stays put while those edges move, so its depth changes by that edge's shift.", "The level (+1/−1) takes more than one electron at once (negative U), and there the charge 0 lies 0.56 eV higher with its electron self-trapped (and its self-interaction taken out).", "At a charge of +1, it has 6 O at 2.03 to 2.16 Å, where Lu had 6 O at 2.16 to 2.27 Å. At a charge of −1, it has 6 O at 2.02 to 2.22 Å, where Lu had 6 O at 2.16 to 2.27 Å, and one O atom has moved 0.9 Å off its site.", "These energies put the crystal 14 meV per atom above its competing phases of other formulas, which is within the functional's error, so it is taken as level with them, which narrows the chemical potentials' range or fixes them.", "Where Zr has a partly filled d or f shell, its levels are less sure, since r²SCAN misplaces such a shell. At a charge of −1 the extra electrons spread widely from each of the search's usual starting structures that settled in PBEsol, whose conduction band lies too low. So four distorted starting structures were relaxed again at a k-point where that band lies 0.43 eV higher. The lowest structure that kept those electrons localised was relaxed in r²SCAN at the usual k-point, and kept them there too.", "These further numbers aren't settled. The distortion that traps the electron costs 1.08 eV, so that its light would peak at 3.69 eV.", "With the Fermi level at the valence-band top, the formation energy is 1.97 eV at a charge of 0. By these runs that charge is never stable.", "O₂ is taken as no richer than at 1000 K and 1 bar, and all else is at 0 K. With the Fermi level less than 2.80 eV above the valence-band top its energy is below zero, so it would form until it had pushed the Fermi level back.", "Only the nearest neighbours are listed, so longer bonds may be left out. HSE06 often makes so wide a gap too narrow, by a few tenths of an eV or, in the widest, by over 2 eV, so levels may lie further from one edge or both than is given, and one just inside the true gap may be missed. The edges' error also passes into the formation energies of charged states, and of those with a shallow or localised carrier."]}, "run_times": {"this_property": ["Our DFT code, r²SCAN single point (54 atoms, 18 k-points): 12 s on 16 vCPUs (AMD EPYC).", "Our DFT code, HSE06 single point with band energies (54 atoms, 12 k-points, bands at 2 k-points): 5.2 min on 32 vCPUs (AMD EPYC).", "Our DFT code, r²SCAN single point with band energies (54 atoms, 45 k-points, bands at 4 k-points): 24 s on 16 vCPUs (AMD EPYC).", "Our DFT code, r²SCAN DFPT Γ-point phonons, permittivity and Born charges with their ground state (54 atoms, 18 k-points, further k-points of its own for the field's response): 8.8 min on 16 vCPUs (AMD EPYC).", "pydefect, finite-size charge corrections, 19 runs: 2 to 3 s each on 4 vCPUs, summing to 52 s.", "Its runs, timed or not, include those on the perfect crystal, and any on an element, but not those behind its hull of competing phases."]}}